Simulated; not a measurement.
{"formula": "Fe2Pd3", "space_group": "I4/mmm", "property": "magnetic moments under pressure", "method": {"name": "r²SCAN, from cells of slightly less and more volume with the shape and atoms relaxed, at 0 K", "program": "dft", "known_error": "In our tests of r²SCAN on three strongly magnetic metals, the net moment's fall with pressure was within 12% of the measured one in two of them, but three times too small in YFe₂, and in 29 crystals whose d ln m/d ln V was 1 or more, another meta-GGA found no magnetic order in half, and typically differed by a factor of two in the rest."}, "notes": ["The remaining notes are on the crystal's structure and ground state.", "r²SCAN puts the magnetic metals Cr, Fe and Co too low in energy beside many of their compounds, so one that has been made can seem unstable, most of all where that element is among its competing phases.", "r²SCAN can give a metal moments that are too large, or that the real one lacks, and can choose the wrong order."], "caution": "The crystal's structure or ground state is in some doubt; see the notes after the results.", "structure": {"cell": {"a": 2.724, "c": 18.807}, "sites": [["Fe", "4e", 0, 0, 0.4013], ["Pd", "2a", 0, 0, 0], ["Pd", "4e", 0, 0, 0.1947]], "relaxed_in": "r²SCAN", "starting_structure": "a calculated one from the Alexandria database"}, "values": {"log_moment_slope_with_log_volume": 0.3, "hydrostatic_bulk_modulus_GPa": 178}, "ground_state": {"method": "r²SCAN", "program": "dft", "energy_above_hull_meV_per_atom": 6, "magnetic_order": "ferromagnetic"}, "notes_on_the_results": {"notes": ["With 2% less and more volume (steps of 0.02 in ln V), and the shape and atoms relaxed, in the same magnetic order, the pressure changes by +3.74 and −3.37 GPa, which is a bulk modulus of 178 GPa. Each 1% of volume changes a by 0.36% and c by 0.29%.", "The integral of the spin density's size, which is 1.62 μB per atom, changes by −0.62% when squeezed and by +0.58% when stretched, so d ln m/d ln V is 0.30. The net moment changes by −0.045 and +0.043 μB per formula unit.", "The remaining notes are on the crystal's structure and ground state.", "The crystal's relaxation moved far from the starting structure."]}, "run_times": {"this_property": ["r²SCAN relaxation in a fixed cell, 5 runs (5 atoms, 1,323 k-points, spin-polarised): from 11 s (1 step) to 14 s (3 steps) on 16 vCPUs (AMD EPYC), summing to 64 s."]}}